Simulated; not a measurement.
{"formula": "Ag9Ge2O8(NO3)", "space_group": "P1", "property": "spin–orbit splittings at the band edges", "method": {"name": "r²SCAN with spin–orbit coupling", "program": "dft", "known_error": "In our tests on 11 semiconductors with no atom heavier than tellurium, r²SCAN's split-off energies were typically 5% under the measured ones (in Carrier and Wei, arXiv:cond-mat/0403409), while its gaps are usually too narrow, and its spin splittings have had only one test against measurement (Sakano et al., arXiv:1205.3005)."}, "notes": ["The bands, and so the gap, were made self-consistent with spin–orbit coupling, with no atom moved.", "Coordinates of k are in the reciprocal axes of the conventional cell.", "The remaining notes are on the crystal's structure and ground state.", "r²SCAN puts Cu's and Ag's filled d levels too high, so such a compound's gap is typically 0.8 to 1.5 eV too narrow, and can close."], "structure": {"cell": {"a": 5.896, "b": 6.837, "c": 8.711, "alpha": 104.26, "beta": 96.88, "gamma": 98.97}, "sites": [["Ag", "1a", 0, 0, 0], ["Ag", "1a", 0.0235, 0.5895, 0.0399], ["Ag", "1a", 0.1722, 0.3197, 0.666], ["Ag", "1a", 0.2872, 0.8272, 0.6803], ["Ag", "1a", 0.2897, 0.5023, 0.3967], ["Ag", "1a", 0.5108, 0.8052, 0.0177], ["Ag", "1a", 0.7231, 0.0848, 0.6505], ["Ag", "1a", 0.7349, 0.7635, 0.3556], ["Ag", "1a", 0.8439, 0.271, 0.3748], ["Ge", "1a", 0.2724, 0.9788, 0.3395], ["Ge", "1a", 0.7464, 0.612, 0.7003], ["N", "1a", 0.5091, 0.3109, 0.0326], ["O", "1a", 0.1065, 0.7268, 0.2985], ["O", "1a", 0.1095, 0.1319, 0.2544], ["O", "1a", 0.3482, 0.0837, 0.5486], ["O", "1a", 0.3757, 0.191, 0.9115], ["O", "1a", 0.4357, 0.4556, 0.1197], ["O", "1a", 0.4856, 0.6201, 0.78], ["O", "1a", 0.5333, 0.9744, 0.2599], ["O", "1a", 0.6717, 0.5097, 0.4913], ["O", "1a", 0.7144, 0.2881, 0.0667], ["O", "1a", 0.9051, 0.4559, 0.7854], ["O", "1a", 0.9143, 0.864, 0.7428]], "relaxed_in": "r²SCAN", "starting_structure": "a calculated one from the Materials Project"}, "values": {"r²SCAN_gap_without_the_coupling_eV": 0.39, "r²SCAN_gap_with_the_coupling_eV": 0.38, "valence_top_at": "near k = (0.5, −0.33, 0.33)", "conduction_bottom_at": "Γ", "valence_spin_splitting_meV": 3, "conduction_spin_splitting_meV": 0, "conduction_spin_splitting_coefficient_α_eV_Å": "under 0.05"}, "ground_state": {"method": "r²SCAN", "program": "dft", "energy_above_hull_meV_per_atom": 3, "magnetic_order": "none"}, "notes_on_the_results": {"notes": ["Without the coupling, neither edge is a threefold level that lies clear of the other bands, so no split-off energy is given.", "Spins at the valence edge: the band's two branches lie 2.5 meV apart. The edge lies 0.176 Å⁻¹ from the zone-boundary point k = (0.5, −0.5, 0.5), where time reversal makes them meet, and 1.9 meV higher than the band there. Near that point they part by 2αk, with α of 0.06 eV Å roughly along [1 0 0] and next to nothing across it. But the edge lies in a direction in which they part far less, so it has been moved by something else, and no linear coefficient describes it.", "Spins at the conduction edge: the band's two branches lie within 1 meV of each other. Near Γ they have no splitting that is linear in k, or one with a coefficient under 0.05 eV Å. The fit gives about 0.011, which is too small to be resolved here."]}, "run_times": {"this_property": ["r²SCAN+SOC single point with band energies (23 atoms, 60 k-points, with a search for the band edges over many further k-points): 3.1 min on 16 vCPUs (AMD EPYC)."]}}